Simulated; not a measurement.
{"material": "amorphous As₄₅S₅₅", "family": "infrared chalcogenide glasses", "design": {"base": "S", "second": "As", "second_percent": 45, "third": null, "third_percent": 0, "fourth": null, "fourth_percent": 0}, "nominal_atomic_percent": {"As": 45.0, "S": 55.0}, "method": "One cell of this glass, which learned potentials quenched from the melt and DFT then relaxed. One cell's values scatter about the glass's. The melts were cooled under a load, which was chosen to bring six trial glasses near their measured densities. So fast a quench leaves more disorder than a real glass has, and the composition may really crystallise or unmix. VASP then calculated the cells in r²SCAN+rVV10 at one k-point, without spin. A cell counts as relaxed if no force is over 0.15 eV/Å. A learned potential proposes how the ions follow a strain or a field, and directions in which it slides are pinned. That can leave one cell's modulus a fifth too high. The moduli are Voigt's averages, an upper bound. Neighbours are counted within 0.4 Å of the sum of their covalent radii but not across four-membered rings, and their means are over the atoms. The mean bond length averages each kind of bond's median. The formation energy is from the elements' crystals and molecules, whose runs had their own cutoff and k-meshes, with no correction. The electrons' responses are plain r²SCAN's. The spectrum is of independent electrons on a finer mesh, with the empty bands raised by HSE06's shift. Tauc's line is fitted where α is 100,000 to 400,000 per cm. The index is at 1550 nm, from that spectrum alone. The index leaves out the defects' absorption, below the Tauc gap or under 0.25 eV in r²SCAN. A nearly gapless cell's index can be a fifth from the others'.", "check_against_measurements": {"summary": "Against measurements on chalcogenide films and glasses, this method's mean error, and its root-mean-square error in a change, were: density 3% low and 4% (32 cases, and 1 with no value); Young's modulus 14% low and 20% (32 cases); index 7% high and 11% (18 cases); dielectric constant κ 4% high and 24% (8 cases, and 2 with no value); Tauc gap 22% low and 29% (27 cases). Over amorphous materials of all sorts, they were 1% high and 2% for 50 bond lengths, and 1% high and 13% for 53 coordination numbers. Between like materials the Tauc gap did no better than predicting no change. There were too few cases to judge dielectric constant κ. No formation energy or thermal conductivity was compared.", "properties": {"density": {"bar": "met", "least_change_taken_as_resolved": "10%"}, "Young's modulus": {"bar": "missed, with an error in a change of 20%, against a bar of 13% and 44% for predicting no change", "least_change_taken_as_resolved": "22%"}, "refractive index": {"bar": "missed, with an error in a change of 11%, against a bar of 3.5% and 22% for predicting no change", "least_change_taken_as_resolved": "13%"}, "mean bond length": {"bar": "missed, with an error in a change of 2.7% among films, against a bar of 2% and 22% for predicting no change", "least_change_taken_as_resolved": "4%"}, "mean coordination number": {"bar": "missed, with an error in a change of 13% (15% among films), against a bar of 10% and 69% for predicting no change", "least_change_taken_as_resolved": "17%"}}, "failed": {"Tauc gap, between like materials": "an error in a change of 29%, against a bar of 9% and 24% for predicting no change"}}, "atoms_in_the_cell": {"As": 46, "S": 56}, "density_g_per_cm3": 3.285, "youngs_modulus_gpa": 18.151, "mean_coordination": 2.451, "mean_bond_length_angstrom": 2.307, "formation_energy_ev_per_atom": -0.06, "static_dielectric_constant": 10.331, "refractive_index": 2.569, "tauc_gap_ev": 2.041, "bulk_modulus_gpa": 13.658, "shear_modulus_gpa": 7.099, "electronic_dielectric_constant": 6.406, "hse06_gap_between_levels_at_gamma_ev": 1.809, "failures": [], "structure_from_the_learned_potential": {"cubic_cell_side_angstrom": 13.823, "positions_angstrom": {"As": [[7.515, 6.461, 11.2], [5.995, 6.317, 0.576], [4.338, 1.139, 6.368], [0.357, 6.504, 10.076], [12.848, 5.481, 1.928], [8.164, 12.925, 3.809], [8.958, 6.268, 2.164], [0.245, 2.166, 0.978], [6.316, 0.89, 9.066], [11.073, 0.593, 1.891], [1.046, 1.537, 5.23], [3.517, 0.631, 2.916], [0.152, 4.896, 7.232], [12.497, 10.996, 2.142], [10.096, 3.777, 4.64], [5.873, 1.613, 2.982], [10.516, 13.178, 10.841], [9.337, 11.616, 13.7], [3.25, 4.319, 12.963], [12.821, 7.576, 13.286], [11.213, 8.256, 8.174], [6.664, 10.045, 12.83], [4.608, 4.315, 1.267], [9.84, 13.113, 7.625], [2.769, 9.858, 10.849], [2.284, 5.359, 4.811], [5.899, 9.721, 9.039], [11.915, 9.67, 5.122], [9.848, 7.287, 11.236], [12.007, 12.748, 8.84], [1.788, 9.844, 13.16], [0.982, 9.467, 4.179], [2.426, 4.319, 8.218], [12.48, 2.404, 12.8], [4.402, 8.613, 3.733], [2.702, 12.847, 11.67], [10.066, 4.808, 8.658], [10.586, 6.18, 5.29], [10.206, 2.44, 9.528], [3.708, 8.798, 0.614], [3.794, 2.242, 10.667], [8.11, 6.256, 5.768], [6.121, 11.377, 5.79], [0.592, 1.253, 10.006], [3.919, 8.011, 7.183], [7.691, 4.638, 9.45]], "S": [[2.873, 2.114, 12.873], [11.059, 5.523, 10.545], [0.388, 8.643, 9.239], [11.32, 11.586, 4.034], [0.842, 4.321, 1.183], [0.765, 6.64, 5.892], [9.25, 8.266, 9.262], [5.305, 10.373, 0.784], [4.411, 11.402, 11.238], [10.783, 11.233, 11.99], [3.972, 10.188, 7.994], [10.628, 7.224, 3.357], [12.796, 0.958, 8.403], [3.822, 5.122, 6.446], [7.401, 12.185, 12.657], [10.498, 9.965, 6.834], [8.167, 3.993, 5.861], [13.287, 0.498, 11.883], [9.519, 1.53, 7.579], [2.087, 12.006, 13.67], [5.552, 8.179, 5.578], [5.442, 0.775, 11.166], [4.738, 4.198, 11.261], [0.871, 6.757, 12.284], [0.016, 7.512, 1.496], [2.504, 2.499, 3.73], [6.653, 13.494, 2.175], [7.081, 13.492, 5.717], [11.622, 5.686, 0.013], [5.316, 2.754, 8.411], [8.253, 2.844, 10.69], [8.611, 9.49, 0.18], [7.335, 6.638, 3.675], [3.011, 9.998, 4.9], [8.823, 12.408, 9.498], [3.13, 6.787, 3.271], [7.6, 10.768, 4.113], [7.472, 5.223, 13.055], [0.029, 10.336, 6.067], [4.732, 13.375, 7.921], [3.558, 13.309, 4.83], [12.501, 12.912, 0.959], [12.563, 2.084, 2.677], [6.012, 2.607, 0.929], [0.817, 11.281, 2.813], [7.355, 10.425, 7.434], [2.221, 1.646, 7.151], [5.601, 7.481, 8.632], [4.528, 7.306, 12.915], [1.406, 11.574, 10.3], [12.37, 9.316, 9.826], [13.498, 3.332, 5.65], [10.578, 1.596, 13.747], [2.487, 6.337, 9.446], [9.501, 4.105, 2.504], [0.471, 3.428, 10.115]]}}, "structure_relaxed_by_dft": {"cubic_cell_side_angstrom": 13.837, "positions_angstrom": {"As": [[7.517, 6.023, 10.832], [6.414, 6.505, 0.294], [4.305, 1.414, 6.389], [0.081, 6.935, 9.998], [12.672, 5.485, 1.85], [8.041, 13.229, 4.014], [8.152, 5.262, 2.314], [0.368, 2.346, 0.983], [6.411, 0.799, 9.381], [11.048, 0.853, 1.724], [0.98, 1.824, 5.166], [3.495, 0.917, 2.962], [0.068, 5.18, 7.15], [12.666, 11.35, 2.074], [10.038, 3.238, 4.685], [5.793, 1.956, 2.987], [11.005, 12.735, 11.104], [10.35, 10.487, 13.736], [3.247, 4.839, 12.908], [12.4, 7.595, 13.302], [11.208, 8.006, 7.402], [7.311, 10.553, 12.703], [4.712, 4.769, 1.136], [10.045, 12.449, 7.92], [2.809, 9.98, 11.341], [2.244, 5.759, 4.694], [5.8, 9.694, 9.178], [11.497, 9.493, 4.483], [9.858, 6.882, 10.531], [12.358, 12.501, 8.954], [2.388, 9.946, 13.836], [0.721, 10.1, 4.132], [2.307, 4.634, 8.212], [12.755, 2.563, 12.739], [3.99, 9.289, 3.807], [2.761, 12.987, 12.092], [10.341, 3.994, 8.542], [10.03, 5.721, 5.184], [10.625, 1.725, 9.639], [4.665, 8.945, 0.643], [3.773, 2.483, 10.82], [7.619, 5.355, 5.891], [6.042, 11.587, 6.019], [0.73, 1.352, 9.879], [3.857, 8.212, 7.121], [8.063, 3.799, 9.683]], "S": [[2.764, 2.608, 12.864], [11.063, 4.935, 10.422], [13.807, 9.066, 9.145], [10.863, 11.46, 3.5], [0.816, 4.555, 1.223], [0.649, 6.899, 5.807], [9.274, 7.234, 8.38], [6.15, 10.63, 0.803], [4.414, 11.603, 11.376], [11.819, 10.799, 12.02], [3.871, 10.282, 8.226], [9.747, 6.606, 3.195], [12.804, 0.83, 8.406], [3.736, 5.436, 6.38], [8.816, 12.143, 13.432], [9.912, 9.354, 6.09], [8.221, 3.163, 6.05], [13.595, 0.625, 11.873], [9.577, 0.832, 7.857], [2.605, 12.125, 0.385], [5.404, 8.66, 5.415], [5.444, 1.02, 11.412], [4.677, 4.522, 11.157], [0.544, 7.217, 12.222], [13.417, 7.614, 1.494], [2.448, 2.803, 3.721], [6.508, 13.764, 2.342], [7.016, 13.719, 5.97], [11.483, 5.544, 13.742], [6.235, 3.007, 8.622], [8.616, 2.257, 11.081], [8.858, 8.888, 13.033], [6.59, 5.508, 3.903], [2.597, 10.353, 5.294], [9.226, 11.87, 9.944], [2.967, 7.353, 3.226], [7.462, 11.051, 4.28], [7.876, 5.235, 12.871], [13.133, 10.222, 5.897], [4.52, 0.079, 8.216], [3.619, 13.631, 4.926], [12.217, 13.043, 0.687], [12.63, 2.159, 2.625], [5.852, 2.842, 0.863], [0.477, 12.225, 3.363], [7.253, 10.753, 7.756], [2.159, 1.994, 7.09], [5.591, 7.531, 8.407], [5.233, 7.765, 12.58], [1.272, 11.614, 11.063], [11.776, 9.322, 9.192], [13.391, 3.535, 5.676], [10.767, 1.936, 13.593], [2.239, 6.659, 9.483], [9.117, 3.264, 2.641], [0.406, 3.508, 9.917]]}}, "run_times": ["melt and quench on a learned NEP in LAMMPS, and an anneal on PET-MAD-S 1.6, 6 runs (98 to 102 atoms): 1,217 to 1,537 s each on 4 vCPUs (AMD EPYC).", "r²SCAN+rVV10 relaxation in VASP, 6 runs (98 to 102 atoms): 311 to 1,939 s each on 16 vCPUs (AMD EPYC, Intel Xeon).", "r²SCAN response to a field in VASP, 4 runs (98 to 102 atoms): 1,039 to 4,708 s each on 16 vCPUs (AMD EPYC, Intel Xeon).", "r²SCAN+rVV10 force constants in VASP, 4 runs (98 to 102 atoms): 478 to 748 s each on 16 vCPUs (AMD EPYC, Intel Xeon).", "r²SCAN+rVV10 elastic constants in VASP, 5 runs (98 to 102 atoms): 613 to 1,278 s each on 16 vCPUs (Intel Xeon).", "HSE06 levels in VASP, 4 runs (98 to 102 atoms): 133 to 203 s each on 16 vCPUs (AMD EPYC, Intel Xeon).", "r²SCAN optical spectrum in VASP, 4 runs (98 to 102 atoms): 396 to 467 s each on 16 vCPUs (Intel Xeon).", "r²SCAN+rVV10 elastic constants in VASP, with no result: 1,058 s on 16 vCPUs (AMD EPYC)."]}